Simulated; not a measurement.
{"subject": "Diffusion of one Mo adatom at a close-packed step, with W in every second site of its edge, of Mo(110)", "series": ["Mo adatoms at a close-packed step of Mo(110), with a solute in its edge, in which the solute changes"], "substrate": "The cell has Mo₇₈W₂ and one adatom, in 10.89 × 11.76 Å at 90°, and is 24.7 Å high. It was cut from the bcc crystal (a = 3.143 Å in r²SCAN+rVV10), with close-packed rows along x, and its lowest 40 atoms are held. The slab is the vicinal (5 4 1) face, whose straight steps have no kinks and lie only four or five rows apart. The added element's arrangement is a chosen model, and wasn't compared with others, such as mixed, clustered or misfitted ones. The clean slab was relaxed in each semilocal method, also from one random shake, which found nothing lower by over 0.02 eV. No other reconstruction was tried, whatever the real face does.", "method": {"r²SCAN+rVV10": "Plane-wave PAW in the DFT code, with a cutoff of 450 eV (the middle of a smooth one), 3 × 3 k-points centred on Γ, Gaussian smearing of 0.15 eV extrapolated to zero, and a dipole correction. Sites and saddles were run without spin, unless a test of each found a lower magnetic state. Each site and saddle is converged to 0.03 eV/Å on DFT's own forces, and each saddle's DFT curvature along its path is negative or nearly zero, unless a doubt says otherwise. Forces had an SCF tolerance of 1e-6 eV an atom, which is looser than the default. Each energy had the default, and the program's search for lower electronic states. In a magnetic slab that search keeps the order of the slab's moments.", "PBEsol": "Converged in the same way at its own lattice constant (-0.4%), with a cutoff of 420 eV. Its points began at r²SCAN+rVV10's, and it had no search of its own for other sites or paths.", "RPBE": "Converged in the same way at its own lattice constant (+1.0%), with a cutoff of 420 eV. Its points began at r²SCAN+rVV10's, and it had no search of its own for other sites or paths.", "search": "The learned potential PET-MAD-S v1.6.0, corrected to this case's 60 r²SCAN+rVV10 points, proposed the structures. From 36 unlike places it found 8 sites and traced 7 paths between sites, and 6 exchanges with one surface atom, of which DFT followed the lowest if it came within about 0.6 eV of the hops. Every energy here is DFT's, but which sites a saddle joins, and the stability of each point in other directions, rest on that corrected potential.", "left_out": "The energies have no zero-point or thermal part, and no spin–orbit coupling. The cell is neutral, and the surface has no defects but those named."}, "known_errors": ["Against 5 measured barriers along steps, r²SCAN+rVV10's median error is 35% (0.27 eV), and against 10 measured Ehrlich–Schwoebel barriers it is 0.15 eV (120% of their mean size), with 0.68 eV the worst. PBEsol's are 39% and 136%, and RPBE's 30% and 98%. Always guessing the median measured value would err by 18% and 0.05 eV (44%), so both miss our marks. It was noticed afterwards that one measured descent probably counts from a trap at the step's brink. Counted so, r²SCAN+rVV10's median error falls to 0.10 eV (85%), which still misses. Real steps have kinks, at which descent can be easier. On flat faces, mostly of metals, r²SCAN+rVV10's barriers have a median error of 26% against 87 measurements, which misses our mark of 20%.", "Against 26 measured adsorption energies of metal atoms, nearly all on metals, r²SCAN+rVV10's median error is 26% (0.53 eV; always guessing the measured median gives 15%), and it binds too strongly in 21. That misses our mark of 10%.", "A harder search from other starts, begun on another potential, was made for 7 random cases of this sort (1 slower one had not ended, and may do worse). It changed none of 27 barriers by over 0.03 eV, and 1 more had a value in only one of the searches. Rearranged structures are only met by chance, and it met one over 0.1 eV below the usual search's lowest in none of those cases.", "In 4 random cases at steps, one more layer with a finer k-mesh and more vacuum changed barriers by a mean of 0.02 eV (4% of their mean size) and at most 0.05 eV, and adsorption energies by a mean of 0.01 eV (1% or less of their mean size) and at most 0.01 eV. It changed one case's Ehrlich–Schwoebel barriers by more, from +0.09 to -0.06 eV by a hop, and from -0.07 to -0.16 by exchange. Wider terraces weren't tried. "], "meanings": "An adsorption energy is from the clean slab and the free atom, and is negative where the atom binds. The terrace's hop runs along the step, between the first and second rows behind the edge's own. A barrier for descending counts from the lowest site at the brink, or from the terrace's if the brink has none. An Ehrlich–Schwoebel barrier is the descent's saddle less that of the terrace's hop. In an exchange the adatom takes the place of an atom of the edge, and pushes it out to the step's foot. Exchange on the terrace and along the foot isn't covered, though on some (100) faces it is the terrace's easier move.", "doubts": ["Some of these results are doubtful; see the notes after them."], "energies_eV": {"barrier for hopping along the step's foot": {"r²SCAN+rVV10": 0.758, "PBEsol": 0.734, "RPBE": 0.708}, "barrier for descending by a hop": {"r²SCAN+rVV10": 1.69, "PBEsol": 1.698, "RPBE": 1.539}, "Ehrlich–Schwoebel barrier, by a hop": {"r²SCAN+rVV10": 1.341, "PBEsol": 1.309, "RPBE": 1.181}, "barrier for descending by exchange": {"r²SCAN+rVV10": 0.815, "PBEsol": 0.728, "RPBE": 0.79}, "Ehrlich–Schwoebel barrier, by exchange": {"r²SCAN+rVV10": 0.466, "PBEsol": 0.338, "RPBE": 0.433}, "energy at the step's foot, from the terrace": {"r²SCAN+rVV10": -0.703, "PBEsol": -0.746, "RPBE": -0.568}, "adsorption energy at the step's foot": {"r²SCAN+rVV10": -5.519, "PBEsol": -6.646, "RPBE": -5.254}}, "agreement_between_methods": ["The barrier for hopping along the step's foot spans 0.050 eV among these 3 methods, or 7% of their mean size.", "The adsorption energy at the step's foot spans 1.392 eV among these 3 methods, or 24% of their mean size.", "Of descent by a hop and descent by exchange, descent by exchange is lower in r²SCAN+rVV10, PBEsol and RPBE.", "They agree on the sign of each energy that more than one of them gives."], "rates_per_second": {"about": "At 25, 100, 250 and 400 °C, for crossing one copy of that saddle from the site that its barrier counts from, by transition-state theory with no tunnelling or recrossing. Every method takes r²SCAN+rVV10's prefactors, which treat the adatom alone, on a held slab, as a quantum harmonic oscillator. The prefactors haven't been checked against measurements, and an error of 0.1 eV in a barrier changes a rate 49-fold at 25 °C and 5.6-fold at 400 °C.", "hopping on the terrace": {"prefactor": "2.0e12, 2.0e12, 2.0e12, 2.0e12 (from vibrations of 1.8, 4.1 and 7.2 THz at the site, and 3.7 and 7.2 THz across the saddle)", "r²SCAN+rVV10": "7.9e0, 1.6e3, 6.4e5, 1.8e7", "PBEsol": "5.4e0, 1.1e3, 5.1e5, 1.5e7", "RPBE": "2.7e1, 4.1e3, 1.3e6, 3.1e7", "fastest_over_slowest": "4.9, 3.6, 2.5, 2"}, "hopping along the step's foot": {"prefactor": "3.4e12, 3.4e12, 3.4e12, 3.4e12 (from vibrations of 2.7, 3.1 and 6.5 THz at the site, and 2.5 and 6.4 THz across the saddle)", "r²SCAN+rVV10": "5.3e-1, 2.0e2, 1.7e5, 7.2e6", "PBEsol": "1.3e0, 4.2e2, 2.9e5, 1.1e7", "RPBE": "3.7e0, 9.4e2, 5.1e5, 1.7e7", "fastest_over_slowest": "7, 4.7, 3, 2.4"}, "descending by a hop": {"prefactor": "2.3e12, 2.3e12, 2.2e12, 2.2e12 (from vibrations of 1.9, 4.1 and 7.2 THz at the site, and 3.7 and 6.7 THz across the saddle)", "r²SCAN+rVV10": "6.1e-17, 3.4e-11, 1.2e-4, 5.0e-1", "PBEsol": "4.5e-17, 2.6e-11, 9.9e-5, 4.3e-1", "RPBE": "2.2e-14, 3.7e-9, 3.4e-3, 6.7e0", "fastest_over_slowest": "4.9e2, 1.4e2, 34, 16"}, "descending by exchange": {"prefactor": "2.0e12, 2.0e12, 2.0e12, 2.0e12 (assumed to be that for hopping on the terrace, so these rates may be tenfold off or more)", "r²SCAN+rVV10": "3.4e-2, 2.0e1, 2.9e4, 1.6e6", "PBEsol": "1.0e0, 3.0e2, 2.0e5, 7.2e6", "RPBE": "9.0e-2, 4.4e1, 5.0e4, 2.5e6", "fastest_over_slowest": "30, 15, 6.9, 4.5"}}, "sites_and_saddles_in_r²SCAN+rVV10": {"terrace site": {"nearest_neighbours_A": "1 Mo at 2.38, 1 Mo at 2.39, 1 Mo at 2.75, 1 Mo at 2.85", "distance_beyond_the_edge's_row_A": -3.81, "height_over_the_edge's_row_A": 1.89, "most_displaced_atom_of_the_slab": "Mo, by 0.11 Å", "adatom's_Bader_charge_e": -0.12, "adatom's_Hirshfeld_moment_muB": 0.0, "cell's_moment_muB": 1.04, "change_in_the_work_function_eV": -0.33, "atoms_around_the_adatom_A": "Mo 0.00 0.00 0.00; Mo 0.94 0.87 -2.00; Mo -0.86 -1.64 -1.52; Mo -1.78 0.88 -1.90; Mo 1.86 -1.60 -1.44; Mo 0.02 -0.81 -3.89"}, "saddle on the terrace": {"nearest_neighbours_A": "1 Mo at 2.33, 1 Mo at 2.35", "distance_beyond_the_edge's_row_A": -3.78, "height_over_the_edge's_row_A": 1.91, "most_displaced_atom_of_the_slab": "Mo, by 0.12 Å", "adatom's_Bader_charge_e": -0.08, "adatom's_Hirshfeld_moment_muB": 0.0, "cell's_moment_muB": 1.03, "change_in_the_work_function_eV": -0.3, "adatom's_rough_share_of_the_motion_along_the_path": 0.95, "atoms_around_the_adatom_A": "Mo 0.00 0.00 0.00; Mo -0.52 0.98 -2.05; Mo 0.43 -1.70 -1.56; Mo 2.18 0.85 -1.96; Mo -2.23 -1.54 -1.48; Mo 3.15 -1.63 -1.52; Mo -3.23 0.93 -1.99; Mo 1.31 -0.77 -3.90"}, "site at the brink": {"energy_over_the_terrace_site_eV": 0.326, "nearest_neighbours_A": "1 Mo at 2.37, 1 W at 2.42, 1 Mo at 2.65", "distance_beyond_the_edge's_row_A": -1.35, "height_over_the_edge's_row_A": 1.86, "most_displaced_atom_of_the_slab": "Mo, by 0.11 Å", "adatom's_Bader_charge_e": -0.11, "adatom's_Hirshfeld_moment_muB": 0.0, "cell's_moment_muB": 1.15, "change_in_the_work_function_eV": -0.31, "atoms_around_the_adatom_A": "Mo 0.00 0.00 0.00; Mo 1.06 0.79 -1.96; W -0.73 -1.70 -1.56; Mo -1.68 0.82 -1.87; Mo 1.98 -1.66 -1.51; Mo 0.11 -0.91 -3.85; Mo 0.11 3.31 -2.44; Mo -3.46 -1.67 -1.57"}, "saddle of the descent by a hop": {"energy_over_the_terrace_site_eV": 2.016, "nearest_neighbours_A": "1 Mo at 2.25, 1 W at 2.35", "distance_beyond_the_edge's_row_A": 0.71, "height_over_the_edge's_row_A": 1.68, "most_displaced_atom_of_the_slab": "Mo, by 0.10 Å", "adatom's_Bader_charge_e": 0.0, "adatom's_Hirshfeld_moment_muB": 0.02, "cell's_moment_muB": 1.18, "change_in_the_work_function_eV": -0.32, "adatom's_rough_share_of_the_motion_along_the_path": 0.95, "atoms_around_the_adatom_A": "Mo 0.00 0.00 0.00; Mo -1.41 0.37 -1.71; W 1.46 0.41 -1.80; Mo 0.40 2.87 -2.16; Mo 0.40 -1.42 -3.49; Mo -0.47 1.15 -4.02"}, "saddle of the descent by exchange": {"energy_over_the_terrace_site_eV": 1.141, "nearest_neighbours_A": "1 Mo at 2.30, 1 Mo at 2.49, 1 Mo at 2.56, 1 W at 2.70", "distance_beyond_the_edge's_row_A": -0.91, "height_over_the_edge's_row_A": 1.27, "most_displaced_atom_of_the_slab": "Mo, by 0.89 Å", "adatom's_Bader_charge_e": -0.15, "adatom's_Hirshfeld_moment_muB": 0.0, "cell's_moment_muB": 1.06, "change_in_the_work_function_eV": -0.25, "adatom's_rough_share_of_the_motion_along_the_path": 0.3, "atoms_around_the_adatom_A": "Mo 0.00 0.00 0.00; Mo -0.61 -2.01 -0.94; Mo 1.34 1.47 -1.49; Mo -1.52 1.43 -1.48; W 2.22 -1.11 -1.07; Mo 0.27 -0.40 -3.19; W -3.24 -1.12 -1.10; Mo -2.40 -0.37 -3.30"}, "site at the step's foot": {"energy_over_the_terrace_site_eV": -0.703, "nearest_neighbours_A": "1 Mo at 2.39, 1 Mo at 2.62, 1 W at 2.69", "distance_beyond_the_edge's_row_A": 2.55, "height_over_the_edge's_row_A": -0.13, "most_displaced_atom_of_the_slab": "W, by 0.10 Å", "adatom's_Bader_charge_e": -0.12, "adatom's_Hirshfeld_moment_muB": 0.01, "cell's_moment_muB": 1.18, "change_in_the_work_function_eV": -0.12, "atoms_around_the_adatom_A": "Mo 0.00 0.00 0.00; Mo 0.73 0.76 -2.15; Mo -1.10 -1.73 -1.63; W -1.08 2.44 -0.35; Mo 1.61 -1.77 -1.63; Mo 1.60 2.50 -0.32; Mo -2.05 0.73 -2.05; Mo 3.44 0.75 -2.07; Mo -0.24 -0.93 -4.04; Mo -0.24 3.27 -2.60"}, "saddle along the step's foot": {"energy_over_the_terrace_site_eV": 0.055, "nearest_neighbours_A": "1 Mo at 2.36, 2 Mo at 2.56", "distance_beyond_the_edge's_row_A": 2.46, "height_over_the_edge's_row_A": -0.13, "most_displaced_atom_of_the_slab": "Mo, by 0.18 Å", "adatom's_Bader_charge_e": -0.07, "adatom's_Hirshfeld_moment_muB": 0.0, "cell's_moment_muB": 1.08, "change_in_the_work_function_eV": -0.05, "adatom's_rough_share_of_the_motion_along_the_path": 0.95, "atoms_around_the_adatom_A": "Mo 0.00 0.00 0.00; Mo -0.39 0.71 -2.22; Mo 0.59 2.47 -0.28; Mo 0.55 -1.88 -1.65; Mo 2.35 0.65 -2.01; W -2.12 2.43 -0.35; Mo -2.14 -1.83 -1.64; Mo -3.08 0.64 -2.02; W 3.27 2.45 -0.33; Mo 3.28 -1.84 -1.66"}}, "clean_surface": {"work_function_eV": {"r²SCAN+rVV10": 4.53, "PBEsol": 4.52, "RPBE": 4.25}, "largest_Hirshfeld_moment_of_an_atom_muB": {"r²SCAN+rVV10": 0.28, "PBEsol": 0.0, "RPBE": 0.0}}, "free_atom": {"moment_muB": {"r²SCAN+rVV10": 6.0, "PBEsol": 6.0, "RPBE": 6.0}}, "notes_on_the_results": {"doubts": ["The clean slab is magnetic in r²SCAN+rVV10 (up to 0.28 μB on an atom), but not in PBEsol and RPBE. That magnetism may be an error of the functional, which its values then carry."]}, "run_times": ["r²SCAN+rVV10 relaxation of a bulk metal in the DFT code (1 atoms): 9 s on 8 vCPUs (AMD EPYC).", "r²SCAN+rVV10 relaxation of a clean slab (80 atoms): 1,823 s on 16 vCPUs (AMD EPYC).", "search for sites and paths on the learned potential PET-MAD-S v1.6.0 (81 atoms): 961 s on 8 vCPUs (AMD EPYC).", "r²SCAN+rVV10 single points that steer the search in the DFT code, 11 runs (81 atoms): 168 to 2,259 s each on 16 vCPUs (AMD EPYC, Intel Xeon).", "search for sites and paths on the learned potential PET-MAD-S v1.6.0, corrected to the DFT points so far (81 atoms): 380 s on 16 vCPUs (Intel Xeon).", "search for sites and paths on the learned potential PET-MAD-S v1.6.0, corrected to the DFT points so far, 4 runs (81 atoms): 167 to 550 s each on 8 vCPUs (AMD EPYC).", "r²SCAN+rVV10 points that settle a minimum, and its search for lower states, in the DFT code, 3 runs (81 atoms): 1,190 to 1,764 s each on 16 vCPUs (AMD EPYC, Intel Xeon).", "r²SCAN+rVV10 points that settle a saddle, and its search for lower states, in the DFT code, 7 runs (81 atoms): 1,295 to 2,912 s each on 16 vCPUs (AMD EPYC, Intel Xeon).", "r²SCAN+rVV10 single point of a clean slab, with the search for lower states, in the DFT code (80 atoms): 2,182 s on 16 vCPUs (AMD EPYC).", "r²SCAN+rVV10 states of a free atom in the DFT code (1 atoms): 25 s on 8 vCPUs (AMD EPYC).", "r²SCAN+rVV10 single points for the adatom's vibrations in the DFT code, 6 runs (81 atoms): 782 to 1,712 s each on 16 vCPUs (AMD EPYC, Intel Xeon).", "PBEsol relaxation of a bulk metal in the DFT code (1 atoms): 7 s on 8 vCPUs (AMD EPYC).", "PBEsol relaxation of a clean slab, 2 runs (80 atoms): 63 to 545 s each on 16 vCPUs (AMD EPYC, Intel Xeon).", "PBEsol single point of a clean slab, with the search for lower states, in the DFT code (80 atoms): 340 s on 16 vCPUs (AMD EPYC).", "PBEsol states of a free atom in the DFT code (1 atoms): 10 s on 8 vCPUs (AMD EPYC).", "PBEsol points that settle a minimum, and its search for lower states, in the DFT code, 3 runs (81 atoms): 392 to 570 s each on 16 vCPUs (AMD EPYC, Intel Xeon).", "PBEsol points that settle a saddle, and its search for lower states, in the DFT code, 6 runs (81 atoms): 384 to 671 s each on 16 vCPUs (AMD EPYC, Intel Xeon).", "RPBE relaxation of a bulk metal in the DFT code (1 atoms): 7 s on 8 vCPUs (AMD EPYC).", "RPBE relaxation of a clean slab, 2 runs (80 atoms): 135 to 1,245 s each on 16 vCPUs (AMD EPYC, Intel Xeon).", "RPBE single point of a clean slab, with the search for lower states, in the DFT code (80 atoms): 711 s on 16 vCPUs (Intel Xeon).", "RPBE states of a free atom in the DFT code (1 atoms): 9 s on 8 vCPUs (AMD EPYC).", "RPBE points that settle a minimum, and its search for lower states, in the DFT code, 3 runs (81 atoms): 415 to 935 s each on 16 vCPUs (AMD EPYC, Intel Xeon).", "RPBE points that settle a saddle, and its search for lower states, in the DFT code, 6 runs (81 atoms): 405 to 1,394 s each on 16 vCPUs (AMD EPYC, Intel Xeon)."]}